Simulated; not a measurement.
{"formula": "Ti10ZnSb5", "space_group": "I422", "property": "relaxed structure and formation energy", "method": {"name": "r²SCAN", "program": "dft", "known_error": "On compounds other than oxides and halides in our tests, it missed measured formation enthalpies by 0.06 eV per atom and volumes by 1.6% on average. Its competing phases and elements may have used any of our builds. Put on one zero, their energies agreed within 0.13 meV per atom in nine of ten, but about one magnetic run in fifty ended in another state."}, "notes": ["A learned potential took the relaxation's first steps, and DFT finished it. No distortion of lower symmetry was looked for, except any that an order of spins or orbitals brings, so the crystal may be unstable against one.", "The values with spin–orbit coupling rest on a further run, with no atom moved. All the others leave it out.", "The hull is built from a list of measured and predicted phases of these elements, in the same method. Most of those were relaxed by a learned potential and then loosely by DFT, which in a few left the potential's cell as it was.", "In our tests the cohesive energies of 22 transition metals missed by 0.4 eV per atom on average, and a compound carries its elements' errors in proportion.", "The states at the Fermi level are averaged over about 0.1 eV.", "A label such as Ti1 counts that element's sites, in the structure's order.", "The formation energy is relative to ω-Ti (lower in r²SCAN than its usual form), hcp Zn and rhombohedral Sb.", "Our list of phases has no other structure of this formula, so none was compared."], "structure": {"cell": {"a": 10.473, "c": 5.26}, "sites": [["Ti", "4c", 0, 0.5, 0], ["Ti", "16k", 0.076, 0.2223, 0.2425], ["Zn", "2a", 0, 0, 0], ["Sb", "2b", 0, 0, 0.5], ["Sb", "8j", 0.1635, 0.6635, 0.25]], "relaxed_in": "r²SCAN", "before_relaxation": {"source": "a guess, made by putting other elements into another crystal's structure, and relaxing or resizing it with learned potentials", "space_group": "I422", "cell": {"a": 10.512, "c": 5.221}, "sites": [["Ti", "4c", 0, 0.5, 0], ["Ti", "16k", 0.0759, 0.2225, 0.2442], ["Zn", "2a", 0, 0, 0], ["Sb", "2b", 0, 0, 0.5], ["Sb", "8j", 0.1639, 0.6639, 0.25]]}}, "values": {"formation_energy_eV_per_atom": -0.561, "energy_above_hull_meV_per_atom": 0, "cohesive_energy_eV_per_atom": 4.38, "band_gap_eV": 0.0, "states_at_fermi_level_per_eV_per_atom": 0.82, "unenhanced_sommerfeld_coefficient_mJ_per_K2_per_mol_of_atoms": 1.93, "density_g_per_cm3": 6.64, "volume_Å3_per_atom": 18.03, "magnetic_order": "none", "formation_energy_with_spin_orbit_eV_per_atom": -0.559, "band_gap_with_spin_orbit_eV": 0.0, "states_at_fermi_level_with_spin_orbit_per_eV_per_atom": 0.82, "dimensions_of_bonding": 3, "is_polar": false, "nearest_neighbours_Å": {"Ti–Ti": 2.63, "Zn–Sb": 2.63, "Ti–Sb": 2.76, "Ti–Zn": 2.77}, "neighbours": {"Ti1": "10 Ti (2 at 2.63, 4 at 3.27 and 4 at 3.31 Å) and 4 Sb at 2.76 Å", "Ti2": "1 Zn at 2.77 Å, 5 Sb at 2.78 to 3.07 Å and 9 Ti at 2.99 to 3.48 Å", "Zn": "2 Sb at 2.63 Å and 8 Ti at 2.77 Å", "Sb1": "2 Zn at 2.63 Å and 8 Ti at 2.81 Å", "Sb2": "10 Ti at 2.76 to 3.07 Å"}, "shortest_distances_of_other_pairs_Å": {"Sb–Sb": 3.67}, "lowest_mixture_of_other_formulas": [{"formula": "Ti2Sb", "space_group": "Cmce", "share_of_atoms": 0.469, "formation_energy_eV_per_atom": -0.551, "structure_is_from": "our own calculations"}, {"formula": "Ti5ZnSb3", "space_group": "P6_3/mcm", "share_of_atoms": 0.281, "formation_energy_eV_per_atom": -0.578, "structure_is_by_analogy": true}, {"formula": "Ti5ZnSb2", "space_group": "I4/mcm", "share_of_atoms": 0.25, "formation_energy_eV_per_atom": -0.503, "structure_is_from": "Alexandria"}], "energy_above_that_mixture_meV_per_atom": -14}, "notes_on_the_results": {"notes": ["The relaxed crystal is itself among the listed phases, one built by analogy with a form of Ti₁₀FeSb₅.", "No lower state came from starting with parallel or opposed spins. The first, coarse run had moments, which died in the relaxation."]}, "run_times": {"relaxation_and_ground_state": ["The learned potential PET-MAD, first guess at the structure, which DFT may not use (16 atoms): 10 s on 4 vCPUs (Intel Xeon).", "r²SCAN single point, 7 runs (16 atoms): from 20 s (160 k-points, light settings) to 61 s (160 k-points, spin-polarised, light settings) on 4 vCPUs, summing to 5.1 min.", "r²SCAN single point, 5 runs (16 atoms, 160 k-points, spin-polarised, light settings): 26 to 38 s each on 16 vCPUs (AMD EPYC), summing to 2.5 min.", "r²SCAN relaxation, 2 runs (16 atoms, 160 k-points, spin-polarised, 5 steps): 32 to 37 s each on 16 vCPUs (AMD EPYC).", "r²SCAN single point with band energies (16 atoms, 160 k-points, bands at 129 k-points): 31 s on 16 vCPUs (AMD EPYC).", "r²SCAN single point with density of states (16 atoms, 81 k-points, 648-point k-mesh for the density of states): 19 s on 16 vCPUs (AMD EPYC).", "r²SCAN+SOC single point with density of states (16 atoms, 81 k-points, 648-point k-mesh for the density of states): 65 s on 16 vCPUs (AMD EPYC).", "Together these used 1.9 vCPU-hours."]}}